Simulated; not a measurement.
{"formula": "C11H13N5O4", "space_group": "P2_1", "property": "band gap", "method": {"name": "HSE06, without phonons or spin–orbit coupling, but for the values that name the coupling", "program": "dft", "known_error": "In our tests on crystals of molecules or rare-gas atoms, HSE06's gap was 2 to 4.6 eV narrower than our G₀W₀'s and 3.8 narrower than one measured band gap, though 0.3 above one edge of absorption."}, "notes": ["Coordinates of k are in the reciprocal axes of the conventional cell."], "values": {"band_gap_eV": 4.55, "gap_type": "indirect", "valence_top_at": "zone-boundary point k = (0, 0, 0.5)", "conduction_bottom_at": "zone-boundary point k = (0.5, 0, −0.5)", "least_direct_gap_eV": 4.66, "least_direct_gap_at": "Γ", "band_gap_with_spin_orbit_eV": 4.55}, "structure": {"cell": {"a": 5.221, "b": 9.873, "c": 11.248, "beta": 93.48}, "sites": [["C", "2a", 0.0095, 0, 0.3702], ["C", "2a", 0.0273, 0.1468, 0.4059], ["C", "2a", 0.0459, 0.9911, 0.0201], ["C", "2a", 0.0783, 0.372, 0.7999], ["C", "2a", 0.1825, 0.8243, 0.2548], ["C", "2a", 0.1877, 0.2419, 0.7479], ["C", "2a", 0.2297, 0.4269, 0.1138], ["C", "2a", 0.2669, 0.9338, 0.3443], ["C", "2a", 0.2864, 0.3557, 0.0116], ["C", "2a", 0.3839, 0.4009, 0.2185], ["C", "2a", 0.3968, 0.7455, 0.8929], ["H", "2a", 0.0862, 0.441, 0.5624], ["H", "2a", 0.1259, 0.2034, 0.3382], ["H", "2a", 0.14, 0.1559, 0.4907], ["H", "2a", 0.2048, 0.0405, 0.0687], ["H", "2a", 0.2412, 0.1631, 0.8123], ["H", "2a", 0.2249, 0.5441, 0.3205], ["H", "2a", 0.2907, 0.7352, 0.6596], ["H", "2a", 0.243, 0.6716, 0.8912], ["H", "2a", 0.3219, 0.7896, 0.1931], ["H", "2a", 0.3078, 0.8106, 0.4819], ["H", "2a", 0.3322, 0.2597, 0.6837], ["H", "2a", 0.389, 1.0074, 0.3015], ["H", "2a", 0.4603, 0.445, 0.3962], ["O", "2a", 0.0608, 0.7123, 0.3133], ["O", "2a", 0.1403, 0.4936, 0.7413], ["O", "2a", 0.2202, 0.7012, 0.5806], ["O", "2a", 0.407, 0.884, 0.4452], ["N", "2a", 0.0225, 0.5113, 0.092], ["N", "2a", 0.1054, 0.3981, 0.9253], ["N", "2a", 0.351, 0.4654, 0.3205], ["N", "2a", 0.4332, 0.8044, 0.788], ["N", "2a", 0.4756, 0.2654, 1.0025]], "relaxed_in": "r²SCAN+rVV10", "starting_structure": "a measured one from the Crystallography Open Database"}, "ground_state": {"method": "r²SCAN+rVV10", "program": "dft", "energy_above_hull_meV_per_atom": 263, "band_gap_eV": 3.75, "magnetic_order": "none"}, "notes_on_the_results": {"notes": ["Spin–orbit coupling doesn't change the gap in r²SCAN on this structure, and so is taken not to change HSE06's.", "The remaining notes are on the crystal's structure and ground state.", "Its volume ends 5% smaller than in the measured structure from which it began. The calculation leaves out thermal and zero-point expansion."]}, "run_times": {"this_property": ["HSE06 single point with band energies (66 atoms, 12 k-points, bands at 6 k-points): 54 s on 16 vCPUs (Intel Xeon).", "r²SCAN single point, 2 runs (66 atoms): 6 s (16 k-points) and 16 s (72 k-points) on 16 vCPUs (AMD EPYC).", "r²SCAN single point with band energies, 2 runs (66 atoms, 16 k-points): 22 s (bands at 17 k-points) and 47 s (bands at 56 k-points) on 16 vCPUs (Intel Xeon).", "r²SCAN+SOC single point with band energies (66 atoms, 16 k-points, with a search for the band edges over many further k-points): 4.0 min on 16 vCPUs (Intel Xeon).", "Together these used 1.7 vCPU-hours.", "Of these, the runs added for a study of the band edges with spin–orbit coupling (methods run: r²SCAN, r²SCAN+SOC) used 87 vCPU-minutes.", "A calculation may also rest on runs that weren't added for it."]}}